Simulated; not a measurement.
{"formula": "CsNaPo", "space_group": "P4/nmm", "property": "spin–orbit splittings at the band edges", "method": {"name": "r²SCAN with spin–orbit coupling", "program": "dft", "known_error": "In our tests on 11 semiconductors with no atom heavier than tellurium, r²SCAN's split-off energies were typically 5% under the measured ones (in Carrier and Wei, arXiv:cond-mat/0403409), while its gaps are usually too narrow, and its spin splittings have had only one test against measurement (Sakano et al., arXiv:1205.3005)."}, "notes": ["The bands, and so the gap, were made self-consistent with spin–orbit coupling, with no atom moved.", "The crystal has an inversion, which with time reversal keeps every level twofold, so no band's spins are split.", "The remaining notes are on the crystal's structure and ground state.", "Nearly all the compounds of Po from which the hull is built are copies of like elements' compounds, so a missing competing phase is likelier than usual.", "Without spin–orbit coupling, the gap in r²SCAN+rVV10 of a compound of Pb, Bi or Po can be far wider than the real one, as it is in PbTe and Bi₂Te₃.", "With spin–orbit coupling a gap in r²SCAN+rVV10 is usually too narrow, so it needn't be nearer the real one than the gap without."], "values": {"r²SCAN_gap_without_the_coupling_eV": 1.97, "r²SCAN_gap_with_the_coupling_eV": 1.32, "valence_top_at": "Z", "conduction_bottom_at": "Γ", "valence_spin_splitting_meV": 0, "valence_spin_splitting_coefficient_α_eV_Å": 0, "conduction_spin_splitting_meV": 0, "conduction_spin_splitting_coefficient_α_eV_Å": 0}, "structure": {"origin_choice": 2, "cell": {"a": 5.393, "c": 8.683}, "sites": [["Cs", "2c", 0.25, 0.25, 0.3429], ["Na", "2a", 0.75, 0.25, 0], ["Po", "2c", 0.25, 0.25, 0.7971]], "relaxed_in": "r²SCAN+rVV10", "starting_structure": "a guess, made by putting other elements into another crystal's structure, with its cell estimated from like compounds, by learned potentials and a fit to DFT's volumes"}, "ground_state": {"method": "r²SCAN+rVV10", "program": "dft", "energy_above_hull_meV_per_atom": 0, "magnetic_order": "none"}, "notes_on_the_results": {"notes": ["Without the coupling, neither edge is a threefold level that lies clear of the other bands, so no split-off energy is given."]}, "run_times": {"this_property": ["r²SCAN single point, 2 runs (6 atoms): 6 s (36 k-points) and 11 s (150 k-points) on 4 vCPUs (Intel Xeon).", "r²SCAN single point with band energies, 2 runs (6 atoms, 36 k-points): 9 s (bands at 12 k-points) and 15 s (bands at 44 k-points) on 4 vCPUs (Intel Xeon).", "r²SCAN+SOC single point with band energies (6 atoms, 36 k-points, with a search for the band edges over many further k-points): 40 s on 16 vCPUs (Intel Xeon).", "Together these used 13 vCPU-minutes."]}}